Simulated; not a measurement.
{"formula": "Y4ZnSeS2", "space_group": "P2/m", "property": "relaxed structure and formation energy", "method": {"name": "r²SCAN", "program": "dft", "known_error": "On compounds other than oxides and halides in our tests, it missed measured formation enthalpies by 0.06 eV per atom and volumes by 1.6% on average. Its competing phases and elements may have used any of our builds. Put on one zero, their energies agreed within 0.13 meV per atom in nine of ten, but about one magnetic run in fifty ended in another state."}, "notes": ["A learned potential took the relaxation's first steps, and DFT finished it. No distortion of lower symmetry was looked for, except any that an order of spins or orbitals brings, so the crystal may be unstable against one.", "The hull is built from a list of measured and predicted phases of these elements, in the same method. Most of those were relaxed by a learned potential and then loosely by DFT, which in a few left the potential's cell as it was.", "In our tests the cohesive energies of 22 transition metals missed by 0.4 eV per atom on average, and a compound carries its elements' errors in proportion.", "The states at the Fermi level are averaged over about 0.1 eV.", "A label such as Y1 counts that element's sites, in the structure's order.", "Our list of phases has no other structure of this formula, so none was compared."], "structure": {"cell": {"a": 7.012, "b": 3.928, "c": 6.995, "beta": 108.59}, "sites": [["Y", "2m", 0.2393, 0, 0.7426], ["Y", "2n", 0.2487, 0.5, 0.2549], ["Zn", "1a", 0, 0, 0], ["Se", "1e", 0.5, 0.5, 0], ["S", "1f", 0, 0.5, 0.5], ["S", "1g", 0.5, 0, 0.5]], "relaxed_in": "r²SCAN", "before_relaxation": {"source": "a calculated one from the Alexandria database", "space_group": "P2/m", "cell": {"a": 7.008, "b": 3.933, "c": 7.018, "beta": 108.44}, "sites": [["Y", "2m", 0.2409, 0, 0.7389], ["Y", "2n", 0.2521, 0.5, 0.2587], ["Zn", "1a", 0, 0, 0], ["Se", "1e", 0.5, 0.5, 0], ["S", "1f", 0, 0.5, 0.5], ["S", "1g", 0.5, 0, 0.5]]}}, "values": {"formation_energy_eV_per_atom": -1.723, "energy_above_hull_meV_per_atom": 34, "cohesive_energy_eV_per_atom": 5.02, "band_gap_eV": 0.0, "states_at_fermi_level_per_eV_per_atom": 0.36, "unenhanced_sommerfeld_coefficient_mJ_per_K2_per_mol_of_atoms": 0.85, "density_g_per_cm3": 5.13, "volume_Å3_per_atom": 22.82, "magnetic_order": "none", "dimensions_of_bonding": 3, "is_polar": false, "nearest_neighbours_Å": {"Y–S": 2.78, "Y–Zn": 2.83, "Y–Se": 2.88}, "neighbours": {"Y1": "3 S (2 at 2.78 and 1 at 2.86 Å), 1 Zn at 2.83 Å and 2 Se at 2.89 Å", "Y2": "3 S (1 at 2.81 and 2 at 2.82 Å), 2 Zn at 2.85 Å and 1 Se at 2.88 Å [YS₃Se, with angles of 88, 89, 91 and 179°]", "Zn": "6 Y (2 at 2.83 and 4 at 2.85 Å) [octahedron]", "Se": "6 Y (2 at 2.88 and 4 at 2.89 Å)", "S1": "6 Y (4 at 2.78 and 2 at 2.81 Å)", "S2": "6 Y (4 at 2.82 and 2 at 2.86 Å)"}, "shortest_distances_of_other_pairs_Å": {"Y–Y": 3.93, "Zn–Zn": 3.93}, "lowest_mixture_of_other_formulas": [{"formula": "Y5ZnS4", "space_group": "I4/m", "share_of_atoms": 0.5, "formation_energy_eV_per_atom": -1.904, "structure_is_from": "Alexandria"}, {"formula": "Y6ZnSe5", "space_group": "C2/m", "share_of_atoms": 0.3, "formation_energy_eV_per_atom": -1.788, "structure_is_from": "Alexandria"}, {"formula": "Y2ZnS", "space_group": "Cmcm", "share_of_atoms": 0.2, "formation_energy_eV_per_atom": -1.341, "structure_is_from": "Alexandria"}], "energy_above_that_mixture_meV_per_atom": 34}, "notes_on_the_results": {"notes": ["Through its 2 Se and 3 S, Y1 shares edges with 8 Y, and corners with 9 Y (Y–S/Se–Y 90 to 180°). Through its 1 Se and 3 S, Y2 shares edges with 5 Y, and corners with 10 Y (Y–S/Se–Y 88 to 180°). That count leaves out Zn.", "The formation energy is relative to hcp Y (ferromagnetic in r²SCAN, unlike the real metal; the moments lower that metal by about 40 meV per Y atom), hcp Zn, trigonal Se and orthorhombic S₈.", "No lower state came from starting with parallel spins."]}, "run_times": {"relaxation_and_ground_state": ["The learned potential PET-MAD, first guess at the structure, which DFT may not use (8 atoms): 10 s on 4 vCPUs (AMD EPYC).", "r²SCAN single point, 4 runs (8 atoms): from 10 s (180 k-points, light settings) to 21 s (180 k-points, spin-polarised, light settings) on 4 vCPUs (AMD EPYC), summing to 62 s.", "r²SCAN single point (8 atoms, 480 k-points): 9 s on 16 vCPUs (AMD EPYC).", "r²SCAN relaxation (8 atoms, 240 k-points, 5 steps): 10 s on 16 vCPUs (AMD EPYC).", "r²SCAN single point with band energies (8 atoms, 240 k-points, bands at 354 k-points): 11 s on 16 vCPUs (AMD EPYC).", "Together these used 13 vCPU-minutes."]}}